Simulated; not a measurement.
{"step": "CO2* → CO* + O*", "face": "Rh(111)", "about": "Part of a network of reactions for the thermal atomic layer deposition of Rh on itself. The slab was cut from the crystal at rev-vdW-DF2's lattice (a = 3.811 Å), and is 6.6 Å thick, with its lowest 50% of atoms held. In rev-vdW-DF2's tests of this slab with Cl, CO and an adatom, a finer k-mesh than the energies' moved an energy of adsorption by up to 0.01 eV (0.6%), a wider cell (where the site was the same) by 0.04 eV (2.1%), and more held layers by 0.06 eV (3.0%), where the percentages are of those energies' mean size. The clean slab has no moment in rev-vdW-DF2, but r²SCAN+rVV10 has a magnetic state that is 3 meV an atom lower, which isn't used.", "method": "Plane-wave PAW DFT in our DFT code. rev-vdW-DF2 made the structures and vibrations, from starts that learned potentials proposed, and r²SCAN+rVV10, optB88-vdW and RPBE are single points on those structures. optB88-vdW is close kin to rev-vdW-DF2, so their agreement shows little, and RPBE has no dispersion, so it binds large fragments too weakly. A star marks what is adsorbed. Each fragment is alone in its cell on a clean face, where a film that grows is crowded and rough. Energies are electronic, with no zero-point energy unless they say so. The slab is Rh64, with its lowest 32 atoms held, in a cell of 1.01 nm² by 22.5 Å, with a dipole correction. Its k-mesh is 2×2 shifted for structures and 3×3 shifted for energies, which are extrapolated from a Gaussian smearing of 0.2 eV. Each energy had a search for lower electronic states. rev-vdW-DF2's also tested for a magnet, and the other methods have spin only where it found one. Wavenumbers are with the slab held still, so by the reduced mass the stretch of a bond to one of its atoms is too low, by up to about half where that atom is much the lighter. Reactants and products are each at their lowest found, and apart, from runs that aren't among those timed here. Free molecules and solids were relaxed in rev-vdW-DF2 too, in cells and meshes of their own, and each method has one cutoff for them and the slab. Atoms count as bonded within 1.22 times the sum of their covalent radii plus 0.1 Å, and hollows of different stacking aren't told apart.", "search": "The learned potential PET-MAD began 18 scans and 40 guesses with the bonds half made, and refined the lowest, which it also tried at 24 other places. Another learned potential climbed from 32 copies of the lowest tops. DFT tried 1 of the lowest paths, and a lower one may exist. Moves between sites and conformers are taken to be faster than the step. One calculator jumped between all these structures, which is the likely cause of any warning on its trajectory's energy.", "known_errors": ["Against 15 barriers of small molecules on Ru, Rh, Ir and NiAl, derived from measurements (three are those of functionals that match molecular beams, one of them RPBE), the mean absolute error was 0.41 eV (46% of the mean size) in rev-vdW-DF2, 0.50 (55%) in r²SCAN+rVV10, 0.35 (39%) in optB88-vdW and 0.16 (18%) in RPBE. On average rev-vdW-DF2 put the 7 from the gas 0.56 eV (77%) too low, the 5 splittings on the surface 0.29 eV (31%) too low and the 3 recombinations 0.28 eV (22%) too high. In rev-vdW-DF2, 29 differences between them of over 0.2 eV (0.87 on average) were 58% off, and 86% had the right sign. So rev-vdW-DF2 missed our pass mark (0.2 eV and 25%, with differences under 50% off and 85% right in sign). RPBE met it. Trends between faces are barely tested. No measured case had a halogen, a precursor or a large ligand, or was on Mo or a silicide.", "A random 162 steps were searched again on PET-MAD alone, about three times as hard and from another seed. In rev-vdW-DF2 its top was over 0.1 eV lower (about 14% of a typical barrier) in 24, and that much higher in 11. Only 10 of the lower ones were converged saddles that lead to the products, and those were at most 0.5 eV lower.", "As a test of the program alone, VASP made r²SCAN+rVV10 single points on the same structures for 1099 steps of smaller fragments without spin. Its barriers differed from our DFT code's by a mean 0.004 eV (0.6% of their mean size), and by at most 0.03."], "outcome": "The top is a saddle that was converged on DFT's forces, with a negative curvature along its mode. DFT relaxations from its two sides gave the structures before and after it. Those could stop at 0.05 eV/Å, so either may be a shelf and no true minimum.", "top_above_the_reactants_eV": {"rev-vdW-DF2": 0.49, "r²SCAN+rVV10": 0.42, "optB88-vdW": 0.53, "RPBE": 0.98, "range": "0.56 eV, 93% of their mean size (0.11 eV without RPBE)"}, "top_above_the_free_molecule_eV": {"rev-vdW-DF2": 0.31, "r²SCAN+rVV10": 0.15, "optB88-vdW": 0.3, "RPBE": 1.08, "range": "0.93 eV, 202% of their mean size (0.16 eV without RPBE)", "signs": "agree"}, "reaction_energy_eV": {"rev-vdW-DF2": -0.95, "r²SCAN+rVV10": -1.12, "optB88-vdW": -0.86, "RPBE": -0.38, "range": "0.74 eV, 89% of their mean size (0.26 eV without RPBE)", "signs": "agree"}, "rates": {"about": "By transition-state theory, at kT/h over the highest in free energy of the top and the two sides, with no tunnelling, diffusion or count of equivalent paths. Where two fragments meet, a constant is per site, and is to be multiplied by both coverages. The adsorbate's atoms vibrate harmonically on a rigid slab, with imaginary modes and those under 50 cm⁻¹ raised to that, which understates the entropy of what is loosely bound.", "°C": [200, 300, 400], "forward": {"rev-vdW-DF2_zero_point_change_to_the_top_eV": -0.06, "rev-vdW-DF2_prefactor_over_the_top_at_300_°C_per_s": "5.5e+10", "log10_rate_constant_per_s": {"rev-vdW-DF2": [6.3, 7.0, 7.6], "r²SCAN+rVV10": [7.0, 7.6, 8.1], "optB88-vdW": [5.8, 6.7, 7.3], "RPBE": [1.0, 2.7, 3.9], "range": [6.0, 4.9, 4.2], "range_without_RPBE": [1.2, 0.9, 0.8]}}, "backward": {"rev-vdW-DF2_zero_point_change_to_the_top_eV": 0.0, "rev-vdW-DF2_prefactor_over_the_top_at_300_°C_per_s": "1.5e+13", "log10_rate_constant_per_s": {"rev-vdW-DF2": [-2.1, 0.6, 2.5], "r²SCAN+rVV10": [-3.2, -0.3, 1.7], "optB88-vdW": [-1.6, 1.0, 2.9], "RPBE": [-1.2, 1.3, 3.1], "range": [2.0, 1.6, 1.4], "range_without_RPBE": [1.6, 1.3, 1.2]}}, "from_the_gas": {"about": "Of an ideal gas that is trapped at every collision, and then either leaves or takes this step, on 15 sites a nm².", "collisions_per_site_and_s_at_10_Pa": [12000.0, 11000.0, 10000.0], "log10_chance_per_collision": {"rev-vdW-DF2": [-6.0, -5.4, -4.9], "r²SCAN+rVV10": [-4.3, -3.9, -3.7], "optB88-vdW": [-5.9, -5.3, -4.8], "RPBE": [-14.2, -12.2, -10.7], "range": [9.9, 8.3, 7.0], "range_without_RPBE": [1.7, 1.5, 1.2]}}}, "in_rev-vdW-DF2": {"apart": {"CO2*": "no bond to the slab", "CO*": "C to 3 Rh", "O*": "O to 3 Rh"}, "along_the_path": {"before": {"eV_against_the_top_on_the_structures_mesh": -0.35, "parting_O1–C2_Å": 1.34, "bonded": "O to 2 Rh; C to 1 Rh"}, "top": {"eV_against_the_top_on_the_structures_mesh": 0.0, "parting_O1–C2_Å": 1.78, "bonded": "O to 2 Rh; C to 1 Rh"}, "after": {"eV_against_the_top_on_the_structures_mesh": -1.32, "parting_O1–C2_Å": 3.34, "bonded": "O to 3 Rh; C to 1 Rh"}}, "at_the_top": {"bonds_to_the_slab_Å": {"O1–Rh(s)": [2.02, 2.02], "C2–Rh(s)": [1.95]}, "own_bonds_Å": {"C2–O3": 1.17}, "bader_charge_e": -0.72, "bader_charges_e": {"O1": -0.72, "C2": 1.1, "O3": -1.09}, "work_function_eV": {"clean": 5.43, "with_it": 5.9}, "d_band_centre_of_the_bonded_atoms_when_clean_eV": -1.77, "largest_move_of_a_slab_atom_Å": 0.11, "wavenumbers_cm-1": "445i 53 128 285 294 402 431 584 1884", "structure_Å": "O1 0.00 0.00 1.57; C2 1.51 -0.87 1.93; O3 1.71 -0.99 3.07; Rh(s) -0.65 -1.19 0.06; Rh(s) 0.70 1.15 0.06; Rh(s) 2.10 -1.21 0.10"}}, "notes": ["In RPBE the reactant lies above the free molecule at this structure, so that method's rates here mean little.", "No barrier was sought between the gas and its adsorbed state."], "run_times": ["a search for a fragment's poses with the learned potential PET-MAD (67 atoms): 192 s on 16 vCPUs (AMD EPYC).", "a search for a step's saddles with the learned potential PET-MAD (67 atoms): 517 s on 16 vCPUs (AMD EPYC).", "rev-vdW-DF2 search for a saddle and its ends in our DFT code, with the learned potential PET-MAD choosing the steps (67 atoms): 369 s on 16 vCPUs (AMD EPYC).", "rev-vdW-DF2 relaxation of a slab in our DFT code (64 atoms): 27 s on 16 vCPUs (AMD EPYC).", "rev-vdW-DF2 single point on a slab in our DFT code, with a search for lower electronic states, 3 runs (64 to 67 atoms): 21 to 254 s each on 16 vCPUs (AMD EPYC).", "r²SCAN+rVV10 single point on a slab in our DFT code, with a search for lower electronic states, 2 runs (64 to 67 atoms): 103 to 112 s each on 16 vCPUs (AMD EPYC).", "optB88-vdW single point on a slab in our DFT code, with a search for lower electronic states, 2 runs (64 to 67 atoms): 43 to 54 s each on 16 vCPUs (AMD EPYC).", "RPBE single point on a slab in our DFT code, with a search for lower electronic states, 2 runs (64 to 67 atoms): 26 to 30 s each on 16 vCPUs (AMD EPYC).", "searches for saddles and their ends with a learned potential, and not DFT (67 atoms): 8 s on one shared H100.", "rev-vdW-DF2 force constants of an adsorbate by finite differences in our DFT code (67 atoms): 189 s on 16 vCPUs (AMD EPYC)."]}